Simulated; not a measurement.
{"formula": "Nb3Al2C", "space_group": "P4_132", "property": "orbital make-up of the electronic states", "method": {"name": "r²SCAN, with Löwdin's projections of the states", "program": "our DFT code", "known_error": "In our tests on 61 crystals, our DFT code and VASP agreed within 0.05 eV on a centre and 1 point on a share nine times in ten, but another choice of orbitals often changes a share by 10 to 60% of itself, and typically moves a centre by 0.1 eV, or by 0.3 for an early metal's d and 0.7 for a metal's p."}, "notes": ["Our DFT code projects the states on free atoms' orbitals, made orthogonal by Löwdin's method, and our own script averages over energy, so counts and shares are approximate.", "A shell's centre is the mean energy of the middle 80% of its filled states, over all its element's atoms, and its marks are the means around their 10% and 90% points. Its count includes its share of the bonds, so a formally empty shell has one too.", "Energies are from the Fermi level, and states are counted down to −17 eV. A shell may have gaps between its marks, so its centre is a mean and needn't be a level. Weight in a distant band can pull a mark far out, and the centre too.", "Densities of states are of both spins, and are converged to about 5%, except beside narrow peaks and in dips. Those at the Fermi level are averaged over about 0.1 eV, so beside a steep edge they take in its tail.", "The rest of the states lies in shells that aren't named, such as most elements' outer s, or in no orbital, as between the atoms. Most metals' empty p shells aren't projected on, so their neighbours' counts and shares take in part of that weight."], "values": {"filled_shells": {"Nb 4d": {"electrons_per_atom": 4.2, "centre_eV": -2.7, "lower_mark_eV": -6.4, "upper_mark_eV": -0.8}, "Al 3p": {"electrons_per_atom": 2.3, "centre_eV": -3.38, "lower_mark_eV": -6.8, "upper_mark_eV": -1.3}, "C 2p": {"electrons_per_atom": 3.2, "centre_eV": -3.94, "lower_mark_eV": -5.7, "upper_mark_eV": -1.9}}, "states_at_the_fermi_level_per_eV_per_atom": 0.29, "mean_states_per_eV_per_atom_in_ranges_from_the_fermi_level": {"−1.5 to 0 eV": 0.45, "−0.3 to 0 eV": 0.29, "0 to 0.3 eV": 0.5, "0 to 1.5 eV": 0.55}, "shares_at_the_fermi_level_percent": {"Nb 4d": 81, "Al 3p": 9, "C 2p": 4, "the rest": 6}, "states_at_the_fermi_level_per_eV_per_atom_of_its_element": {"Nb 4d": 0.47, "Al 3p": 0.083, "C 2p": 0.063}}, "structure": {"cell": {"a": 7.095}, "sites": [["Nb", "12d", 0.125, 0.2055, 0.4555], ["Al", "8c", 0.0707, 0.0707, 0.0707], ["C", "4a", 0.375, 0.375, 0.375]], "relaxed_in": "r²SCAN", "starting_structure": "a calculated one from the Materials Project"}, "ground_state": {"method": "r²SCAN", "program": "our DFT code", "energy_above_hull_meV_per_atom": 0, "magnetic_order": "none"}, "notes_on_the_results": {"notes": ["Within 1.5 eV of the Fermi level the density of states, per eV and atom and averaged over about 0.1 eV, is highest (0.87) at +1.40 eV. Within 1.5 eV of the Fermi level it is lowest (0.21) at −0.60 eV."]}, "run_times": {"this_property": ["Our DFT code, r²SCAN single point with density of states (24 atoms, 5×5×5 k-mesh, 10×10×10 k-mesh for the density of states): 67 s on 16 vCPUs (Intel Xeon)."]}}